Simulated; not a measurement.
{"series": "The ions of TaHₙF3, in the gas", "what_changes": "the number of H ligands, n", "about": "These values are gathered from the members' own records, and the series may have further members that aren't given here. A pair of members is compared in the methods that have both. The methods disagree on it if two put it in opposite orders, each by more than any stated margin, and it's otherwise too close to tell if one is within that margin. Signs are counted likewise. A percentage is null where the mean size is within the margin. Agreement between methods doesn't show that they're right.", "quantities": [{"quantity": "the vertical ionisation energy, in eV", "methods_and_checks": ["Single points in PySCF, in a triple-zeta basis with diffuse functions (quadruple zeta for CCSD(T)), on ωB97X-D3(BJ) structures, with a shared spin–orbit shift and, unless the value is vertical, zero-point energy. A member may never have been made. The check that follows covers only the members that are marked as within it. On 24 measured vertical ionisation energies of transition metals' compounds (d⁰ and d¹⁰ halides and oxides, metallocenes and two carbonyls), ωB97M-V is off by a mean of 0.22 eV (2.3%), which passes the limit of 5% that was set beforehand, as do its trends."], "members": [{"member": "TaF3", "ωB97M-V": 8.4, "PBE0-D3(BJ)": 8.23, "r²SCAN-D4": 8.09, "B2GP-PLYP-D3(BJ)": 8.29, "CCSD(T)": 8.35}, {"member": "TaHF3", "ωB97M-V": 8.56, "PBE0-D3(BJ)": 8.55, "r²SCAN-D4": 8.47, "B2GP-PLYP-D3(BJ)": 8.46, "CCSD(T)": 8.45}, {"member": "TaH2F3", "ωB97M-V": 12.0, "PBE0-D3(BJ)": 11.76, "r²SCAN-D4": 11.55, "B2GP-PLYP-D3(BJ)": 11.89, "CCSD(T)": 11.94}], "agreement": {"margin": 0.05, "all methods": {"on_each_member's_sign": {"agree": 3, "disagree": 0}, "on_each_pair's_order": {"agree": 3, "disagree": 0}}, "PBE0-D3(BJ) against ωB97M-V": {"on_each_member's_sign": {"agree": 3, "disagree": 0}, "on_each_pair's_order": {"agree": 3, "disagree": 0}, "mean_difference": -0.14, "mean_absolute_difference_as_percent_of_the_mean_size": 1.5, "mean_absolute_difference_in_changes_between_members_as_percent_of_their_mean_size": 6.4}, "r²SCAN-D4 against ωB97M-V": {"on_each_member's_sign": {"agree": 3, "disagree": 0}, "on_each_pair's_order": {"agree": 3, "disagree": 0}, "mean_difference": -0.283, "mean_absolute_difference_as_percent_of_the_mean_size": 2.9, "mean_absolute_difference_in_changes_between_members_as_percent_of_their_mean_size": 10.0}, "B2GP-PLYP-D3(BJ) against ωB97M-V": {"on_each_member's_sign": {"agree": 3, "disagree": 0}, "on_each_pair's_order": {"agree": 3, "disagree": 0}, "mean_difference": -0.107, "mean_absolute_difference_as_percent_of_the_mean_size": 1.1, "mean_absolute_difference_in_changes_between_members_as_percent_of_their_mean_size": 0.3}, "CCSD(T) against ωB97M-V": {"on_each_member's_sign": {"agree": 3, "disagree": 0}, "on_each_pair's_order": {"agree": 3, "disagree": 0}, "mean_difference": -0.0733, "mean_absolute_difference_as_percent_of_the_mean_size": 0.8, "mean_absolute_difference_in_changes_between_members_as_percent_of_their_mean_size": 1.7}}}, {"quantity": "the adiabatic ionisation energy, in eV", "methods_and_checks": ["Single points in PySCF, in a triple-zeta basis with diffuse functions (quadruple zeta for CCSD(T)), on ωB97X-D3(BJ) structures, with a shared spin–orbit shift and, unless the value is vertical, zero-point energy. A member may never have been made. Each ion has the lowest form that any start reached. Other isomers weren't searched for, and may lie lower. The check that follows covers only the members that are marked as within it. On 23 measured adiabatic ionisation energies of transition metals' compounds (small oxides, carbonyls, Cp compounds and three monofluorides), ωB97M-V is off by a mean of 0.22 eV (2.9%), which passes the limit of 5% that was set beforehand, as do its trends."], "members": [{"member": "TaF3", "ωB97M-V": 8.29, "PBE0-D3(BJ)": 8.1, "r²SCAN-D4": 7.97, "B2GP-PLYP-D3(BJ)": 8.19, "CCSD(T)": 8.27}, {"member": "TaHF3", "ωB97M-V": 7.68, "PBE0-D3(BJ)": 7.65, "r²SCAN-D4": 7.6, "B2GP-PLYP-D3(BJ)": 7.61, "CCSD(T)": 7.64}, {"member": "TaH2F3", "note": "TaH2F3⁺ has 1 new H–H contact at a bonding distance (0.76 Å). So this value isn't comparable with an intact ion's.", "ωB97M-V": 9.0, "PBE0-D3(BJ)": 8.97, "r²SCAN-D4": 8.94, "B2GP-PLYP-D3(BJ)": 8.95, "CCSD(T)": 9.0}], "agreement": {"margin": 0.05, "all methods": {"on_each_member's_sign": {"agree": 3, "disagree": 0}, "on_each_pair's_order": {"agree": 3, "disagree": 0}}, "PBE0-D3(BJ) against ωB97M-V": {"on_each_member's_sign": {"agree": 3, "disagree": 0}, "on_each_pair's_order": {"agree": 3, "disagree": 0}, "mean_difference": -0.0833, "mean_absolute_difference_as_percent_of_the_mean_size": 1.0, "mean_absolute_difference_in_changes_between_members_as_percent_of_their_mean_size": 12.1}, "r²SCAN-D4 against ωB97M-V": {"on_each_member's_sign": {"agree": 3, "disagree": 0}, "on_each_pair's_order": {"agree": 3, "disagree": 0}, "mean_difference": -0.153, "mean_absolute_difference_as_percent_of_the_mean_size": 1.8, "mean_absolute_difference_in_changes_between_members_as_percent_of_their_mean_size": 19.7}, "B2GP-PLYP-D3(BJ) against ωB97M-V": {"on_each_member's_sign": {"agree": 3, "disagree": 0}, "on_each_pair's_order": {"agree": 3, "disagree": 0}, "mean_difference": -0.0733, "mean_absolute_difference_as_percent_of_the_mean_size": 0.9, "mean_absolute_difference_in_changes_between_members_as_percent_of_their_mean_size": 3.8}, "CCSD(T) against ωB97M-V": {"on_each_member's_sign": {"agree": 3, "disagree": 0}, "on_each_pair's_order": {"agree": 3, "disagree": 0}, "mean_difference": -0.02, "mean_absolute_difference_as_percent_of_the_mean_size": 0.2, "mean_absolute_difference_in_changes_between_members_as_percent_of_their_mean_size": 3.0}}}, {"quantity": "the adiabatic electron affinity, in eV", "methods_and_checks": ["Single points in PySCF, in a triple-zeta basis with diffuse functions (quadruple zeta for CCSD(T)), on ωB97X-D3(BJ) structures, with a shared spin–orbit shift and, unless the value is vertical, zero-point energy. A member may never have been made. Each ion has the lowest form that any start reached. Other isomers weren't searched for, and may lie lower. The check that follows covers only the members that are marked as within it. On 36 measured adiabatic electron affinities of transition metals' compounds (mostly oxides and carbonyls, with only two halides), ωB97M-V is off by a mean of 0.20 eV (9.8%), which passes the limit of 12% that was set beforehand, as do its trends."], "members": [{"member": "TaF3", "ωB97M-V": 0.69, "PBE0-D3(BJ)": 0.75, "r²SCAN-D4": 0.76, "B2GP-PLYP-D3(BJ)": 0.73, "CCSD(T)": 0.76}, {"member": "TaHF3", "ωB97M-V": 1.24, "PBE0-D3(BJ)": 1.06, "r²SCAN-D4": 1.01, "B2GP-PLYP-D3(BJ)": 1.22, "CCSD(T)": 1.34}, {"member": "TaH2F3", "ωB97M-V": 1.37, "PBE0-D3(BJ)": 1.26, "r²SCAN-D4": 1.21, "B2GP-PLYP-D3(BJ)": 1.28, "CCSD(T)": 1.38}], "agreement": {"margin": 0.05, "all methods": {"on_each_member's_sign": {"agree": 3, "disagree": 0}, "on_each_pair's_order": {"agree": 2, "disagree": 0, "too_close_to_tell": 1}}, "PBE0-D3(BJ) against ωB97M-V": {"on_each_member's_sign": {"agree": 3, "disagree": 0}, "on_each_pair's_order": {"agree": 3, "disagree": 0}, "mean_difference": -0.0767, "mean_absolute_difference_as_percent_of_the_mean_size": 10.6, "mean_absolute_difference_in_changes_between_members_as_percent_of_their_mean_size": 35.3}, "r²SCAN-D4 against ωB97M-V": {"on_each_member's_sign": {"agree": 3, "disagree": 0}, "on_each_pair's_order": {"agree": 3, "disagree": 0}, "mean_difference": -0.107, "mean_absolute_difference_as_percent_of_the_mean_size": 13.9, "mean_absolute_difference_in_changes_between_members_as_percent_of_their_mean_size": 44.1}, "B2GP-PLYP-D3(BJ) against ωB97M-V": {"on_each_member's_sign": {"agree": 3, "disagree": 0}, "on_each_pair's_order": {"agree": 3, "disagree": 0}, "mean_difference": -0.0233, "mean_absolute_difference_as_percent_of_the_mean_size": 4.5, "mean_absolute_difference_in_changes_between_members_as_percent_of_their_mean_size": 19.1}, "CCSD(T) against ωB97M-V": {"on_each_member's_sign": {"agree": 3, "disagree": 0}, "on_each_pair's_order": {"agree": 2, "disagree": 0, "too_close_to_tell": 1}, "mean_difference": 0.06, "mean_absolute_difference_as_percent_of_the_mean_size": 5.5, "mean_absolute_difference_in_changes_between_members_as_percent_of_their_mean_size": 13.2}}}, {"quantity": "the peak of the total cross section for ionisation by electrons, in Å²", "methods_and_checks": ["The binary-encounter-Bethe (BEB) model, on PySCF's Hartree–Fock orbitals with its threshold moved to DFT's ionisation energy, or on G₀W₀'s levels from ωB97X-D3(BJ). Both have core potentials beyond Ne. On 1 measured peak cross section of a transition metal's compound, BEB on Hartree–Fock's levels is off by 0.30 Å² (2.0%), but that is too few to judge."], "members": [{"member": "TaF3", "BEB on Hartree–Fock's levels": 6.88, "BEB on G₀W₀'s levels": 8.19}, {"member": "TaHF3", "BEB on Hartree–Fock's levels": 6.98, "BEB on G₀W₀'s levels": 8.32}, {"member": "TaH2F3", "BEB on Hartree–Fock's levels": 7.07, "BEB on G₀W₀'s levels": 8.36}], "agreement": {"BEB on G₀W₀'s levels against BEB on Hartree–Fock's levels": {"on_each_member's_sign": {"agree": 3, "disagree": 0}, "on_each_pair's_order": {"agree": 3, "disagree": 0}, "mean_difference": 1.31, "mean_absolute_difference_as_percent_of_the_mean_size": 18.8, "mean_absolute_difference_in_changes_between_members_as_percent_of_their_mean_size": 26.3}}}, {"quantity": "the mean static electronic polarisability, in Å³", "methods_and_checks": ["ωB97M-V without its VV10 term, in PySCF, with all electrons in x2c-TZVPPall and diffuse functions. The polarisability is the electronic part alone, from the dipole in small static fields. The check that follows covers only the members that are marked as within it. On 16 measured polarisabilities (of hydrides, halides, three metallocenes and OsO4), ωB97M-V is off by a mean of 0.31 Å³ (3.6%), which passes the limit of 6% that was set beforehand, as do its trends."], "members": [{"member": "TaF3", "ωB97M-V": 7.23}, {"member": "TaHF3", "ωB97M-V": 6.28}, {"member": "TaH2F3", "ωB97M-V": 6.46}]}]}